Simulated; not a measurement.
{"material": "amorphous Ti₀.₈Al₀.₂O₁.₆₃N₀.₁₈ on GaN", "family": "amorphous insulators on GaN and silicon carbide", "design": {"channel": "GaN", "host": "Ti", "guest": "Al", "share": 0.2, "nitrogen": 0.1}, "what": "one periodic stack of amorphous Ti₀.₈Al₀.₂O₁.₆₃N₀.₁₈ and GaN(0001), with two interfaces", "formula": "Al8Ga120Ti32H18N128O73", "method": "Quenched from the melt with the learned potential PET-MAD, and partly relaxed in r²SCAN with the channel's inner planes held. The barriers use this stack's line-up, HSE06 edges for the channel, and dielectric-dependent PBE0 edges for the vibrating glass. The channel is two mirrored halves, whose backs are capped with hydrogen and face each other across a gap.", "check_against_measurements": {"summary": "Barriers for holes were compared with 18 photoemission values from three groups, mostly of simple oxides on GaN. A change of insulator within one group's values was 0.63 eV off, against 1.03 eV for predicting no change, but among the metal oxides alone it was hardly better than predicting no change. Barriers for electrons failed the same check (1.6 eV off, no better than no change), and oxynitrides, the interface's own dipole and the other properties are unchecked.", "properties": {"barrier for holes": {"bar": "missed, with an error in a change of 0.63 eV, where 0.5 was allowed and predicting no change gives 1.03", "least_change_taken_as_resolved": "0.65 eV"}}, "failed": {"barrier for electrons": "an error in a change of 1.63 eV, against a bar of 0.50 and 1.60 for predicting no change"}}, "known_limit": "Against 12 measured cases on GaN and SiC, ten of this method's conduction edges were within about 0.8 eV, as often high as low. MgO's was about 3 eV too low, and that of an oxide of Al and Ti 1.5 eV too high. So a change in the barrier for electrons between insulators was no better than predicting none.", "caveats": ["By our own rule, a cell is partly crystallised if its cations' strongest Bragg peak is over half a perfect crystal's. Glassy ones have 0.15 to 0.4 of it, and some lie between.", "The hybrid's gaps of these glasses can miss those of real films by about 2 eV either way. Silica's is 9.9 eV against a measured 8.9 (Afanas'ev and Stesmans, 2000), and MgO's barriers on GaN are 2.3 eV for holes and 0.1 for electrons, against a measured 1.2 and 2.8 (Supardan and colleagues, 2019)."], "why_null": "On GaN, this method put the conduction edge about 3 eV too low for MgO, and 1.5 eV too high for an oxide of Al and Ti, so it gives no barrier for electrons for insulators like those.", "against_photoemission": "This very pair wasn't compared. In the check's TiO₂ on GaN, the insulator's conduction edge over the channel's valence edge is 0.53 eV above one group's measured value, and the barrier for holes is 0.34 eV above one group's measured value. Nitrogen moves the valence edge, and this design may miss by another amount.", "quench_ps": 13.8, "partly_crystallised": false, "strongest_bragg_peak_of_the_cations": 0.231, "barriers_ev": {"electrons": null, "holes": 0.492}, "r2scan_gap_at_one_k_point_ev": 2.129, "largest_force_left_ev_angstrom": 0.154, "structure_from_learned_potential": {"lattice_angstrom": [[9.567, 5.524, 0.0], [-9.567, 5.524, 0.0], [0.0, 0.0, 45.807]], "sites_fractional": [["Ga", 0.0004, 0.4998, 0.6095], ["Ga", 0.1693, 0.8374, 0.6118], ["Ga", 0.0079, 0.0062, 0.6119], ["Ga", 0.1681, 0.3364, 0.6113], ["Ga", 0.3315, 0.6655, 0.6113], ["Ga", 0.3373, 0.1692, 0.6131], ["Ga", 0.5035, 0.5048, 0.6154], ["Ga", 0.6674, 0.8313, 0.6095], ["Ga", 0.5028, 0.0004, 0.6138], ["Ga", 0.6664, 0.3327, 0.615], ["Ga", 0.836, 0.6629, 0.6143], ["Ga", 0.8364, 0.1668, 0.6113], ["N", 0.1672, 0.6702, 0.5978], ["N", 0.338, 0.0022, 0.5984], ["N", 0.1737, 0.172, 0.5977], ["N", 0.3358, 0.5018, 0.5985], ["N", 0.4989, 0.8333, 0.5981], ["N", 0.5023, 0.3377, 0.6], ["N", 0.6708, 0.6653, 0.5989], ["N", 0.8376, 0.9998, 0.598], ["N", 0.6681, 0.1659, 0.5992], ["N", 0.8301, 0.4968, 0.5979], ["N", 0.0009, 0.8345, 0.5997], ["N", 0.0004, 0.3314, 0.5971], ["Ga", 0.167, 0.6675, 0.5553], ["Ga", 0.3344, 0.0006, 0.5559], ["Ga", 0.1682, 0.1675, 0.5556], ["Ga", 0.3343, 0.5001, 0.5559], ["Ga", 0.4994, 0.8338, 0.5556], ["Ga", 0.5006, 0.3343, 0.5569], ["Ga", 0.6671, 0.6652, 0.5562], ["Ga", 0.8344, 0.0003, 0.5554], ["Ga", 0.6666, 0.1669, 0.5563], ["Ga", 0.8317, 0.4992, 0.5559], ["Ga", 0.9995, 0.8329, 0.5563], ["Ga", 0.0, 0.3326, 0.555], ["N", 0.0, 0.5, 0.5418], ["N", 0.1667, 0.8333, 0.5418], ["N", 0.0, 0.0, 0.5418], ["N", 0.1667, 0.3333, 0.5418], ["N", 0.3333, 0.6667, 0.5418], ["N", 0.3333, 0.1667, 0.5418], ["N", 0.5, 0.5, 0.5418], ["N", 0.6667, 0.8333, 0.5418], ["N", 0.5, 0.0, 0.5418], ["N", 0.6667, 0.3333, 0.5418], ["N", 0.8333, 0.6667, 0.5418], ["N", 0.8333, 0.1667, 0.5418], ["Ga", 0.0, 0.5, 0.4991], ["Ga", 0.1667, 0.8333, 0.4991], ["Ga", 0.0, 0.0, 0.4991], ["Ga", 0.1667, 0.3333, 0.4991], ["Ga", 0.3333, 0.6667, 0.4991], ["Ga", 0.3333, 0.1667, 0.4991], ["Ga", 0.5, 0.5, 0.4991], ["Ga", 0.6667, 0.8333, 0.4991], ["Ga", 0.5, 0.0, 0.4991], ["Ga", 0.6667, 0.3333, 0.4991], ["Ga", 0.8333, 0.6667, 0.4991], ["Ga", 0.8333, 0.1667, 0.4991], ["N", 0.1667, 0.6667, 0.4851], ["N", 0.3333, 1.0, 0.4851], ["N", 0.1667, 0.1667, 0.4851], ["N", 0.3333, 0.5, 0.4851], ["N", 0.5, 0.8333, 0.4851], ["N", 0.5, 0.3333, 0.4851], ["N", 0.6667, 0.6667, 0.4851], ["N", 0.8333, 1.0, 0.4851], ["N", 0.6667, 0.1667, 0.4851], ["N", 0.8333, 0.5, 0.4851], ["N", 0.0, 0.8333, 0.4851], ["N", 1.0, 0.3333, 0.4851], ["Ga", 0.1667, 0.6667, 0.4424], ["Ga", 0.3333, 1.0, 0.4424], ["Ga", 0.1667, 0.1667, 0.4424], ["Ga", 0.3333, 0.5, 0.4424], ["Ga", 0.5, 0.8333, 0.4424], ["Ga", 0.5, 0.3333, 0.4424], ["Ga", 0.6667, 0.6667, 0.4424], ["Ga", 0.8333, 1.0, 0.4424], ["Ga", 0.6667, 0.1667, 0.4424], ["Ga", 0.8333, 0.5, 0.4424], ["Ga", 0.0, 0.8333, 0.4424], ["Ga", 1.0, 0.3333, 0.4424], ["N", 0.0, 0.5, 0.4284], ["N", 0.1667, 0.8333, 0.4284], ["N", 0.0, 0.0, 0.4284], ["N", 0.1667, 0.3333, 0.4284], ["N", 0.3333, 0.6667, 0.4284], ["N", 0.3333, 0.1667, 0.4284], ["N", 0.5, 0.5, 0.4284], ["N", 0.6667, 0.8333, 0.4284], ["N", 0.5, 0.0, 0.4284], ["N", 0.6667, 0.3333, 0.4284], ["N", 0.8333, 0.6667, 0.4284], ["N", 0.8333, 0.1667, 0.4284], ["Ga", 0.0, 0.5, 0.3857], ["Ga", 0.1667, 0.8333, 0.3857], ["Ga", 0.0, 0.0, 0.3857], ["Ga", 0.1667, 0.3333, 0.3857], ["Ga", 0.3333, 0.6667, 0.3857], ["Ga", 0.3333, 0.1667, 0.3857], ["Ga", 0.5, 0.5, 0.3857], ["Ga", 0.6667, 0.8333, 0.3857], ["Ga", 0.5, 0.0, 0.3857], ["Ga", 0.6667, 0.3333, 0.3857], ["Ga", 0.8333, 0.6667, 0.3857], ["Ga", 0.8333, 0.1667, 0.3857], ["N", 0.1667, 0.6667, 0.3717], ["N", 0.3333, 1.0, 0.3717], ["N", 0.1667, 0.1667, 0.3717], ["N", 0.3333, 0.5, 0.3717], ["N", 0.5, 0.8333, 0.3717], ["N", 0.5, 0.3333, 0.3717], ["N", 0.6667, 0.6667, 0.3717], ["N", 0.8333, 1.0, 0.3717], ["N", 0.6667, 0.1667, 0.3717], ["N", 0.8333, 0.5, 0.3717], ["N", 0.0, 0.8333, 0.3717], ["N", 1.0, 0.3333, 0.3717], ["H", 0.3333, 1.0, 0.3495], ["H", 0.1667, 0.1667, 0.3495], ["H", 0.3333, 0.5, 0.3495], ["H", 0.5, 0.8333, 0.3495], ["H", 0.6667, 0.6667, 0.3495], ["H", 0.6667, 0.1667, 0.3495], ["H", 0.8333, 0.5, 0.3495], ["H", 0.0, 0.8333, 0.3495], ["H", 1.0, 0.3333, 0.3495], ["Ga", 0.9973, 0.5026, 0.9988], ["Ga", 0.1631, 0.8335, 0.0007], ["Ga", 0.9982, 0.0051, 0.0011], ["Ga", 0.1642, 0.3395, 0.0009], ["Ga", 0.3303, 0.6667, 0.9997], ["Ga", 0.3298, 0.1689, 0.0014], ["Ga", 0.4967, 0.5023, 0.9992], ["Ga", 0.6659, 0.836, 0.9995], ["Ga", 0.4928, 0.0016, 0.0024], ["Ga", 0.6658, 0.3373, 0.0031], ["Ga", 0.8291, 0.6675, 0.9985], ["Ga", 0.8225, 0.1598, 1.0], ["N", 0.1634, 0.6659, 0.0141], ["N", 0.3264, 0.0009, 0.0153], ["N", 0.1645, 0.1728, 0.0153], ["N", 0.3307, 0.503, 0.0144], ["N", 0.4978, 0.8348, 0.0131], ["N", 0.4982, 0.3362, 0.0141], ["N", 0.6654, 0.6702, 0.0141], ["N", 0.8293, 0.9996, 0.0147], ["N", 0.6612, 0.1675, 0.0152], ["N", 0.8333, 0.504, 0.0145], ["N", 0.9964, 0.8349, 0.0129], ["N", 0.9911, 0.3312, 0.0124], ["Ga", 0.1663, 0.6662, 0.0565], ["Ga", 0.3321, 0.0001, 0.0573], ["Ga", 0.1664, 0.1676, 0.0571], ["Ga", 0.3335, 0.5005, 0.0567], ["Ga", 0.5001, 0.8329, 0.0564], ["Ga", 0.4996, 0.3341, 0.0568], ["Ga", 0.6669, 0.6672, 0.0562], ["Ga", 0.8326, 0.9996, 0.0569], ["Ga", 0.6665, 0.1668, 0.0574], ["Ga", 0.8343, 0.5015, 0.0568], ["Ga", 0.9991, 0.8331, 0.0562], ["Ga", 0.9986, 0.3331, 0.056], ["N", 0.0, 0.5, 0.0707], ["N", 0.1667, 0.8333, 0.0707], ["N", 0.0, 0.0, 0.0707], ["N", 0.1667, 0.3333, 0.0707], ["N", 0.3333, 0.6667, 0.0707], ["N", 0.3333, 0.1667, 0.0707], ["N", 0.5, 0.5, 0.0707], ["N", 0.6667, 0.8333, 0.0707], ["N", 0.5, 0.0, 0.0707], ["N", 0.6667, 0.3333, 0.0707], ["N", 0.8333, 0.6667, 0.0707], ["N", 0.8333, 0.1667, 0.0707], ["Ga", 0.0, 0.5, 0.1134], ["Ga", 0.1667, 0.8333, 0.1134], ["Ga", 0.0, 0.0, 0.1134], ["Ga", 0.1667, 0.3333, 0.1134], ["Ga", 0.3333, 0.6667, 0.1134], ["Ga", 0.3333, 0.1667, 0.1134], ["Ga", 0.5, 0.5, 0.1134], ["Ga", 0.6667, 0.8333, 0.1134], ["Ga", 0.5, 0.0, 0.1134], ["Ga", 0.6667, 0.3333, 0.1134], ["Ga", 0.8333, 0.6667, 0.1134], ["Ga", 0.8333, 0.1667, 0.1134], ["N", 0.1667, 0.6667, 0.1274], ["N", 0.3333, 1.0, 0.1274], ["N", 0.1667, 0.1667, 0.1274], ["N", 0.3333, 0.5, 0.1274], ["N", 0.5, 0.8333, 0.1274], ["N", 0.5, 0.3333, 0.1274], ["N", 0.6667, 0.6667, 0.1274], ["N", 0.8333, 1.0, 0.1274], ["N", 0.6667, 0.1667, 0.1274], ["N", 0.8333, 0.5, 0.1274], ["N", 0.0, 0.8333, 0.1274], ["N", 1.0, 0.3333, 0.1274], ["Ga", 0.1667, 0.6667, 0.1701], ["Ga", 0.3333, 1.0, 0.1701], ["Ga", 0.1667, 0.1667, 0.1701], ["Ga", 0.3333, 0.5, 0.1701], ["Ga", 0.5, 0.8333, 0.1701], ["Ga", 0.5, 0.3333, 0.1701], ["Ga", 0.6667, 0.6667, 0.1701], ["Ga", 0.8333, 1.0, 0.1701], ["Ga", 0.6667, 0.1667, 0.1701], ["Ga", 0.8333, 0.5, 0.1701], ["Ga", 0.0, 0.8333, 0.1701], ["Ga", 1.0, 0.3333, 0.1701], ["N", 0.0, 0.5, 0.1841], ["N", 0.1667, 0.8333, 0.1841], ["N", 0.0, 0.0, 0.1841], ["N", 0.1667, 0.3333, 0.1841], ["N", 0.3333, 0.6667, 0.1841], ["N", 0.3333, 0.1667, 0.1841], ["N", 0.5, 0.5, 0.1841], ["N", 0.6667, 0.8333, 0.1841], ["N", 0.5, 0.0, 0.1841], ["N", 0.6667, 0.3333, 0.1841], ["N", 0.8333, 0.6667, 0.1841], ["N", 0.8333, 0.1667, 0.1841], ["Ga", 0.0, 0.5, 0.2268], ["Ga", 0.1667, 0.8333, 0.2268], ["Ga", 0.0, 0.0, 0.2268], ["Ga", 0.1667, 0.3333, 0.2268], ["Ga", 0.3333, 0.6667, 0.2268], ["Ga", 0.3333, 0.1667, 0.2268], ["Ga", 0.5, 0.5, 0.2268], ["Ga", 0.6667, 0.8333, 0.2268], ["Ga", 0.5, 0.0, 0.2268], ["Ga", 0.6667, 0.3333, 0.2268], ["Ga", 0.8333, 0.6667, 0.2268], ["Ga", 0.8333, 0.1667, 0.2268], ["N", 0.1667, 0.6667, 0.2408], ["N", 0.3333, 1.0, 0.2408], ["N", 0.1667, 0.1667, 0.2408], ["N", 0.3333, 0.5, 0.2408], ["N", 0.5, 0.8333, 0.2408], ["N", 0.5, 0.3333, 0.2408], ["N", 0.6667, 0.6667, 0.2408], ["N", 0.8333, 1.0, 0.2408], ["N", 0.6667, 0.1667, 0.2408], ["N", 0.8333, 0.5, 0.2408], ["N", 0.0, 0.8333, 0.2408], ["N", 1.0, 0.3333, 0.2408], ["H", 0.3333, 1.0, 0.263], ["H", 0.1667, 0.1667, 0.263], ["H", 0.3333, 0.5, 0.263], ["H", 0.5, 0.8333, 0.263], ["H", 0.6667, 0.6667, 0.263], ["H", 0.6667, 0.1667, 0.263], ["H", 0.8333, 0.5, 0.263], ["H", 0.0, 0.8333, 0.263], ["H", 1.0, 0.3333, 0.263], ["O", 0.2307, 0.6798, 0.9089], ["Ti", 0.8319, 0.5041, 0.9418], ["O", 0.2891, 0.0809, 0.7059], ["O", 0.5277, 0.9425, 0.9154], ["N", 0.4963, 0.5414, 0.6559], ["O", 0.8901, 0.3406, 0.6982], ["O", 0.6743, 0.7968, 0.7994], ["O", 0.3461, 0.2673, 0.8163], ["O", 0.2881, 0.9512, 0.9092], ["O", 0.5299, 0.204, 0.9127], ["O", 0.1134, 0.3388, 0.8044], ["N", 0.7997, 0.637, 0.9574], ["Ti", 0.6069, 0.3384, 0.8836], ["Ti", 0.2032, 0.5035, 0.9287], ["Ti", 0.166, 0.189, 0.9467], ["N", 0.8187, 0.9932, 0.8975], ["O", 0.9511, 0.8304, 0.8969], ["O", 0.8325, 0.5865, 0.8388], ["Al", 0.2746, 0.9444, 0.7296], ["Ti", 0.1591, 0.5183, 0.7868], ["O", 0.3531, 0.5946, 0.7969], ["Ti", 0.0426, 0.9289, 0.773], ["O", 0.8716, 0.884, 0.8446], ["Ti", 0.3168, 0.2739, 0.7313], ["O", 0.689, 0.3306, 0.9617], ["O", 0.0624, 0.0691, 0.8043], ["Ti", 0.6282, 0.4109, 0.7676], ["Ti", 0.7675, 0.9653, 0.7803], ["Al", 0.0177, 0.1836, 0.6673], ["N", 0.5109, 0.9942, 0.6576], ["Ti", 0.4513, 0.0198, 0.8872], ["O", 0.3344, 0.5041, 0.9089], ["Ti", 0.0033, 0.6377, 0.822], ["O", 0.0074, 0.1969, 0.8552], ["O", 0.0082, 0.0533, 0.9625], ["O", 0.8068, 0.253, 0.7495], ["O", 0.9137, 0.5723, 0.7036], ["O", 0.0453, 0.3668, 0.9075], ["O", 0.5722, 0.15, 0.7114], ["Ti", 0.8536, 0.4404, 0.6723], ["O", 0.9814, 0.4623, 0.8097], ["N", 0.6258, 0.6771, 0.8504], ["O", 0.1543, 0.3426, 0.652], ["O", 0.6792, 0.8313, 0.9578], ["Al", 0.8954, 0.7077, 0.6887], ["O", 0.5018, 0.5298, 0.9607], ["O", 0.4769, 0.8649, 0.8125], ["O", 0.6576, 0.8415, 0.6494], ["O", 0.7543, 0.7227, 0.7029], ["O", 0.8012, 0.4872, 0.7545], ["Ti", 0.9121, 0.4282, 0.7342], ["Al", 0.2645, 0.7027, 0.8705], ["O", 0.3421, 0.1444, 0.6534], ["Ti", 0.7078, 0.9745, 0.9289], ["O", 0.4427, 0.6507, 0.6987], ["O", 0.4657, 0.0111, 0.9621], ["Ti", 0.491, 0.7124, 0.8201], ["Ti", 0.9041, 0.2219, 0.8886], ["O", 0.3752, 0.6375, 0.8577], ["O", 0.829, 0.1205, 0.806], ["O", 0.845, 0.1375, 0.6523], ["Ti", 0.3249, 0.8219, 0.669], ["Ti", 0.8802, 0.9406, 0.7133], ["O", 0.1205, 0.8585, 0.7502], ["Ti", 0.6066, 0.7093, 0.6813], ["O", 0.7428, 0.0974, 0.9626], ["Ti", 0.342, 0.8792, 0.7916], ["N", 0.6597, 0.3108, 0.6566], ["Ti", 0.7579, 0.6809, 0.8192], ["Al", 0.1734, 0.0117, 0.673], ["O", 0.3818, 0.8812, 0.8636], ["Ti", 0.0324, 0.05, 0.8427], ["Ti", 0.1357, 0.9719, 0.8958], ["O", 0.8452, 0.6371, 0.6536], ["O", 0.6363, 0.6937, 0.9077], ["Ti", 0.2205, 0.2541, 0.7899], ["O", 0.1813, 0.8269, 0.9605], ["O", 0.2892, 0.8264, 0.7052], ["O", 0.2074, 0.1237, 0.7603], ["O", 0.8429, 0.287, 0.8588], ["O", 0.9941, 0.486, 0.6486], ["O", 0.956, 0.7739, 0.8008], ["O", 0.1741, 0.3595, 0.9595], ["Ti", 0.3118, 0.8249, 0.9396], ["O", 0.4957, 0.1699, 0.8582], ["O", 0.6453, 0.9791, 0.7589], ["Ti", 0.9367, 0.2766, 0.8252], ["O", 0.5041, 0.4172, 0.8797], ["O", 0.3056, 0.6593, 0.6523], ["O", 0.5026, 0.3636, 0.7368], ["O", 0.403, 0.9692, 0.756], ["O", 0.0146, 0.8866, 0.6942], ["O", 0.9919, 0.1194, 0.7028], ["Ti", 0.3303, 0.4959, 0.6742], ["Ti", 0.6195, 0.1302, 0.7494], ["N", 0.1828, 0.0379, 0.8586], ["O", 0.0574, 0.0553, 0.6512], ["O", 0.5881, 0.2348, 0.777], ["O", 0.986, 0.5093, 0.9582], ["O", 0.7508, 0.1753, 0.9138], ["O", 0.0878, 0.4921, 0.751], ["O", 0.6413, 0.5366, 0.7963], ["O", 0.3157, 0.6746, 0.959], ["O", 0.1925, 0.8654, 0.6533], ["O", 0.711, 0.9281, 0.6995], ["Al", 0.6516, 0.6621, 0.9458], ["O", 0.1115, 0.6708, 0.8529], ["Ti", 0.619, 0.1602, 0.9428], ["Ti", 0.4945, 0.5815, 0.8794], ["Ti", 0.5084, 0.1653, 0.6753], ["O", 0.1798, 0.7016, 0.7946], ["O", 0.3045, 0.9926, 0.8105], ["O", 0.3077, 0.1789, 0.9621], ["Ti", 0.794, 0.8239, 0.8821], ["Al", 0.3448, 0.1281, 0.8352], ["O", 0.7639, 0.4578, 0.9037], ["Al", 0.6838, 0.9988, 0.6675], ["N", 0.8922, 0.9367, 0.7546], ["O", 0.2879, 0.3759, 0.7598], ["O", 0.2862, 0.3506, 0.6994], ["O", 0.1467, 0.13, 0.9096]]}, "structure_after_r2scan": {"lattice_angstrom": [[9.567, 5.524, 0.0], [-9.567, 5.524, 0.0], [0.0, 0.0, 45.807]], "sites_fractional": [["Ga", 0.0009, 0.4985, 0.6097], ["Ga", 0.17, 0.836, 0.6117], ["Ga", 0.0086, 0.005, 0.612], ["Ga", 0.169, 0.3352, 0.6116], ["Ga", 0.3328, 0.6644, 0.6113], ["Ga", 0.3382, 0.1674, 0.6134], ["Ga", 0.5043, 0.5036, 0.6152], ["Ga", 0.6681, 0.8299, 0.6096], ["Ga", 0.5036, 0.999, 0.6137], ["Ga", 0.6674, 0.331, 0.6148], ["Ga", 0.8369, 0.6617, 0.6142], ["Ga", 0.8372, 0.1652, 0.6115], ["N", 0.1681, 0.669, 0.5979], ["N", 0.3386, 0.001, 0.5984], ["N", 0.1747, 0.1711, 0.5979], ["N", 0.3364, 0.5006, 0.5986], ["N", 0.4998, 0.832, 0.598], ["N", 0.5031, 0.3361, 0.6001], ["N", 0.6716, 0.6643, 0.5989], ["N", 0.8384, 0.9986, 0.598], ["N", 0.6694, 0.1647, 0.5991], ["N", 0.8312, 0.4958, 0.598], ["N", 0.0018, 0.8336, 0.5996], ["N", 0.0013, 0.3303, 0.5973], ["Ga", 0.1671, 0.6675, 0.5554], ["Ga", 0.3346, 0.0007, 0.556], ["Ga", 0.1685, 0.1677, 0.5557], ["Ga", 0.3342, 0.4999, 0.556], ["Ga", 0.4994, 0.8338, 0.5556], ["Ga", 0.5006, 0.3341, 0.557], ["Ga", 0.6672, 0.6652, 0.5562], ["Ga", 0.8345, 0.0002, 0.5555], ["Ga", 0.6667, 0.1667, 0.5563], ["Ga", 0.8318, 0.4991, 0.5559], ["Ga", 0.9996, 0.8329, 0.5563], ["Ga", 0.0001, 0.3325, 0.5552], ["N", 0.0, 0.5, 0.5418], ["N", 0.1667, 0.8333, 0.5418], ["N", 0.0, 0.0, 0.5418], ["N", 0.1667, 0.3333, 0.5418], ["N", 0.3333, 0.6667, 0.5418], ["N", 0.3333, 0.1667, 0.5418], ["N", 0.5, 0.5, 0.5418], ["N", 0.6667, 0.8333, 0.5418], ["N", 0.5, 0.0, 0.5418], ["N", 0.6667, 0.3333, 0.5418], ["N", 0.8333, 0.6667, 0.5418], ["N", 0.8333, 0.1667, 0.5418], ["Ga", 0.0, 0.5, 0.4991], ["Ga", 0.1667, 0.8333, 0.4991], ["Ga", 0.0, 0.0, 0.4991], ["Ga", 0.1667, 0.3333, 0.4991], ["Ga", 0.3333, 0.6667, 0.4991], ["Ga", 0.3333, 0.1667, 0.4991], ["Ga", 0.5, 0.5, 0.4991], ["Ga", 0.6667, 0.8333, 0.4991], ["Ga", 0.5, 0.0, 0.4991], ["Ga", 0.6667, 0.3333, 0.4991], ["Ga", 0.8333, 0.6667, 0.4991], ["Ga", 0.8333, 0.1667, 0.4991], ["N", 0.1667, 0.6667, 0.4851], ["N", 0.3333, 1.0, 0.4851], ["N", 0.1667, 0.1667, 0.4851], ["N", 0.3333, 0.5, 0.4851], ["N", 0.5, 0.8333, 0.4851], ["N", 0.5, 0.3333, 0.4851], ["N", 0.6667, 0.6667, 0.4851], ["N", 0.8333, 1.0, 0.4851], ["N", 0.6667, 0.1667, 0.4851], ["N", 0.8333, 0.5, 0.4851], ["N", 0.0, 0.8333, 0.4851], ["N", 1.0, 0.3333, 0.4851], ["Ga", 0.1667, 0.6667, 0.4424], ["Ga", 0.3333, 1.0, 0.4424], ["Ga", 0.1667, 0.1667, 0.4424], ["Ga", 0.3333, 0.5, 0.4424], ["Ga", 0.5, 0.8333, 0.4424], ["Ga", 0.5, 0.3333, 0.4424], ["Ga", 0.6667, 0.6667, 0.4424], ["Ga", 0.8333, 1.0, 0.4424], ["Ga", 0.6667, 0.1667, 0.4424], ["Ga", 0.8333, 0.5, 0.4424], ["Ga", 0.0, 0.8333, 0.4424], ["Ga", 1.0, 0.3333, 0.4424], ["N", 0.0, 0.5, 0.4284], ["N", 0.1667, 0.8333, 0.4284], ["N", 0.0, 0.0, 0.4284], ["N", 0.1667, 0.3333, 0.4284], ["N", 0.3333, 0.6667, 0.4284], ["N", 0.3333, 0.1667, 0.4284], ["N", 0.5, 0.5, 0.4284], ["N", 0.6667, 0.8333, 0.4284], ["N", 0.5, 0.0, 0.4284], ["N", 0.6667, 0.3333, 0.4284], ["N", 0.8333, 0.6667, 0.4284], ["N", 0.8333, 0.1667, 0.4284], ["Ga", 0.0, 0.5, 0.3857], ["Ga", 0.1667, 0.8333, 0.3857], ["Ga", 0.0, 0.0, 0.3857], ["Ga", 0.1667, 0.3333, 0.3857], ["Ga", 0.3333, 0.6667, 0.3857], ["Ga", 0.3333, 0.1667, 0.3857], ["Ga", 0.5, 0.5, 0.3857], ["Ga", 0.6667, 0.8333, 0.3857], ["Ga", 0.5, 0.0, 0.3857], ["Ga", 0.6667, 0.3333, 0.3857], ["Ga", 0.8333, 0.6667, 0.3857], ["Ga", 0.8333, 0.1667, 0.3857], ["N", 0.1667, 0.6667, 0.3717], ["N", 0.3333, 1.0, 0.3717], ["N", 0.1667, 0.1667, 0.3717], ["N", 0.3333, 0.5, 0.3717], ["N", 0.5, 0.8333, 0.3717], ["N", 0.5, 0.3333, 0.3717], ["N", 0.6667, 0.6667, 0.3717], ["N", 0.8333, 1.0, 0.3717], ["N", 0.6667, 0.1667, 0.3717], ["N", 0.8333, 0.5, 0.3717], ["N", 0.0, 0.8333, 0.3717], ["N", 1.0, 0.3333, 0.3717], ["H", 0.3333, 1.0, 0.3495], ["H", 0.1667, 0.1667, 0.3495], ["H", 0.3333, 0.5, 0.3495], ["H", 0.5, 0.8333, 0.3495], ["H", 0.6667, 0.6667, 0.3495], ["H", 0.6667, 0.1667, 0.3495], ["H", 0.8333, 0.5, 0.3495], ["H", 0.0, 0.8333, 0.3495], ["H", 1.0, 0.3333, 0.3495], ["Ga", 0.9978, 0.5015, 0.9987], ["Ga", 0.1644, 0.8325, 0.0003], ["Ga", 0.9991, 0.0042, 0.0007], ["Ga", 0.165, 0.3386, 0.0005], ["Ga", 0.3308, 0.6657, 0.9996], ["Ga", 0.3303, 0.1679, 0.0012], ["Ga", 0.4974, 0.5016, 0.9991], ["Ga", 0.6668, 0.8349, 0.9992], ["Ga", 0.4936, 0.0003, 0.002], ["Ga", 0.6665, 0.336, 0.0027], ["Ga", 0.8297, 0.666, 0.9982], ["Ga", 0.8235, 0.1589, 1.0], ["N", 0.1641, 0.6651, 0.014], ["N", 0.3275, 0.0001, 0.015], ["N", 0.1651, 0.172, 0.0151], ["N", 0.3314, 0.5022, 0.0143], ["N", 0.4988, 0.8339, 0.013], ["N", 0.499, 0.3352, 0.0139], ["N", 0.6662, 0.6694, 0.0141], ["N", 0.8303, 0.9985, 0.0145], ["N", 0.6618, 0.1664, 0.015], ["N", 0.8338, 0.5028, 0.0144], ["N", 0.9976, 0.8341, 0.0126], ["N", 0.9922, 0.3305, 0.0123], ["Ga", 0.1663, 0.6662, 0.0565], ["Ga", 0.3322, 0.0, 0.0572], ["Ga", 0.1664, 0.1676, 0.057], ["Ga", 0.3334, 0.5004, 0.0566], ["Ga", 0.5002, 0.8328, 0.0563], ["Ga", 0.4997, 0.3341, 0.0566], ["Ga", 0.6671, 0.6672, 0.0562], ["Ga", 0.8327, 0.9994, 0.0568], ["Ga", 0.6663, 0.1667, 0.0572], ["Ga", 0.8342, 0.5013, 0.0567], ["Ga", 0.9992, 0.833, 0.056], ["Ga", 0.9988, 0.3331, 0.0559], ["N", 0.0, 0.5, 0.0707], ["N", 0.1667, 0.8333, 0.0707], ["N", 0.0, 0.0, 0.0707], ["N", 0.1667, 0.3333, 0.0707], ["N", 0.3333, 0.6667, 0.0707], ["N", 0.3333, 0.1667, 0.0707], ["N", 0.5, 0.5, 0.0707], ["N", 0.6667, 0.8333, 0.0707], ["N", 0.5, 0.0, 0.0707], ["N", 0.6667, 0.3333, 0.0707], ["N", 0.8333, 0.6667, 0.0707], ["N", 0.8333, 0.1667, 0.0707], ["Ga", 0.0, 0.5, 0.1134], ["Ga", 0.1667, 0.8333, 0.1134], ["Ga", 0.0, 0.0, 0.1134], ["Ga", 0.1667, 0.3333, 0.1134], ["Ga", 0.3333, 0.6667, 0.1134], ["Ga", 0.3333, 0.1667, 0.1134], ["Ga", 0.5, 0.5, 0.1134], ["Ga", 0.6667, 0.8333, 0.1134], ["Ga", 0.5, 0.0, 0.1134], ["Ga", 0.6667, 0.3333, 0.1134], ["Ga", 0.8333, 0.6667, 0.1134], ["Ga", 0.8333, 0.1667, 0.1134], ["N", 0.1667, 0.6667, 0.1274], ["N", 0.3333, 1.0, 0.1274], ["N", 0.1667, 0.1667, 0.1274], ["N", 0.3333, 0.5, 0.1274], ["N", 0.5, 0.8333, 0.1274], ["N", 0.5, 0.3333, 0.1274], ["N", 0.6667, 0.6667, 0.1274], ["N", 0.8333, 1.0, 0.1274], ["N", 0.6667, 0.1667, 0.1274], ["N", 0.8333, 0.5, 0.1274], ["N", 0.0, 0.8333, 0.1274], ["N", 1.0, 0.3333, 0.1274], ["Ga", 0.1667, 0.6667, 0.1701], ["Ga", 0.3333, 1.0, 0.1701], ["Ga", 0.1667, 0.1667, 0.1701], ["Ga", 0.3333, 0.5, 0.1701], ["Ga", 0.5, 0.8333, 0.1701], ["Ga", 0.5, 0.3333, 0.1701], ["Ga", 0.6667, 0.6667, 0.1701], ["Ga", 0.8333, 1.0, 0.1701], ["Ga", 0.6667, 0.1667, 0.1701], ["Ga", 0.8333, 0.5, 0.1701], ["Ga", 0.0, 0.8333, 0.1701], ["Ga", 1.0, 0.3333, 0.1701], ["N", 0.0, 0.5, 0.1841], ["N", 0.1667, 0.8333, 0.1841], ["N", 0.0, 0.0, 0.1841], ["N", 0.1667, 0.3333, 0.1841], ["N", 0.3333, 0.6667, 0.1841], ["N", 0.3333, 0.1667, 0.1841], ["N", 0.5, 0.5, 0.1841], ["N", 0.6667, 0.8333, 0.1841], ["N", 0.5, 0.0, 0.1841], ["N", 0.6667, 0.3333, 0.1841], ["N", 0.8333, 0.6667, 0.1841], ["N", 0.8333, 0.1667, 0.1841], ["Ga", 0.0, 0.5, 0.2268], ["Ga", 0.1667, 0.8333, 0.2268], ["Ga", 0.0, 0.0, 0.2268], ["Ga", 0.1667, 0.3333, 0.2268], ["Ga", 0.3333, 0.6667, 0.2268], ["Ga", 0.3333, 0.1667, 0.2268], ["Ga", 0.5, 0.5, 0.2268], ["Ga", 0.6667, 0.8333, 0.2268], ["Ga", 0.5, 0.0, 0.2268], ["Ga", 0.6667, 0.3333, 0.2268], ["Ga", 0.8333, 0.6667, 0.2268], ["Ga", 0.8333, 0.1667, 0.2268], ["N", 0.1667, 0.6667, 0.2408], ["N", 0.3333, 1.0, 0.2408], ["N", 0.1667, 0.1667, 0.2408], ["N", 0.3333, 0.5, 0.2408], ["N", 0.5, 0.8333, 0.2408], ["N", 0.5, 0.3333, 0.2408], ["N", 0.6667, 0.6667, 0.2408], ["N", 0.8333, 1.0, 0.2408], ["N", 0.6667, 0.1667, 0.2408], ["N", 0.8333, 0.5, 0.2408], ["N", 0.0, 0.8333, 0.2408], ["N", 1.0, 0.3333, 0.2408], ["H", 0.3333, 1.0, 0.263], ["H", 0.1667, 0.1667, 0.263], ["H", 0.3333, 0.5, 0.263], ["H", 0.5, 0.8333, 0.263], ["H", 0.6667, 0.6667, 0.263], ["H", 0.6667, 0.1667, 0.263], ["H", 0.8333, 0.5, 0.263], ["H", 0.0, 0.8333, 0.263], ["H", 1.0, 0.3333, 0.263], ["O", 0.2358, 0.6743, 0.9086], ["Ti", 0.8337, 0.5012, 0.9415], ["O", 0.2907, 0.0705, 0.7057], ["O", 0.5328, 0.9367, 0.915], ["N", 0.4987, 0.5385, 0.6559], ["O", 0.8944, 0.3337, 0.6976], ["O", 0.6745, 0.782, 0.7989], ["O", 0.3482, 0.2558, 0.8157], ["O", 0.2928, 0.9459, 0.9085], ["O", 0.5356, 0.1962, 0.9121], ["O", 0.1138, 0.3264, 0.8028], ["N", 0.8003, 0.633, 0.9572], ["Ti", 0.6107, 0.332, 0.8831], ["Ti", 0.2082, 0.4998, 0.9282], ["Ti", 0.1677, 0.1855, 0.9463], ["N", 0.8211, 0.9866, 0.8968], ["O", 0.9557, 0.8262, 0.8972], ["O", 0.8351, 0.5746, 0.8385], ["Al", 0.276, 0.9343, 0.7296], ["Ti", 0.1601, 0.5079, 0.7864], ["O", 0.3532, 0.5826, 0.7963], ["Ti", 0.0434, 0.9167, 0.7727], ["O", 0.8722, 0.8727, 0.8444], ["Ti", 0.3215, 0.2612, 0.7307], ["O", 0.6905, 0.3276, 0.9615], ["O", 0.0652, 0.0572, 0.8036], ["Ti", 0.629, 0.3978, 0.7671], ["Ti", 0.7666, 0.9518, 0.7803], ["Al", 0.0191, 0.1798, 0.6676], ["N", 0.5119, 0.9912, 0.6572], ["Ti", 0.4564, 0.0126, 0.8866], ["O", 0.3382, 0.4975, 0.9087], ["Ti", 0.0068, 0.628, 0.8219], ["O", 0.0134, 0.1902, 0.8544], ["O", 0.0099, 0.0491, 0.9619], ["O", 0.8095, 0.2413, 0.7489], ["O", 0.91, 0.5641, 0.7037], ["O", 0.0513, 0.3613, 0.9069], ["O", 0.5765, 0.1396, 0.7108], ["Ti", 0.8557, 0.4352, 0.6726], ["O", 0.9857, 0.4525, 0.8096], ["N", 0.626, 0.6633, 0.8498], ["O", 0.1557, 0.3399, 0.6524], ["O", 0.6803, 0.8276, 0.9576], ["Al", 0.8949, 0.7015, 0.6885], ["O", 0.5031, 0.5266, 0.9606], ["O", 0.4808, 0.8545, 0.8116], ["O", 0.6571, 0.8374, 0.6495], ["O", 0.7543, 0.7168, 0.7028], ["O", 0.8034, 0.4738, 0.755], ["Ti", 0.9129, 0.4165, 0.734], ["Al", 0.2694, 0.6959, 0.8703], ["O", 0.3455, 0.1406, 0.6536], ["Ti", 0.7127, 0.972, 0.9287], ["O", 0.4431, 0.639, 0.6997], ["O", 0.4701, 0.0066, 0.9616], ["Ti", 0.492, 0.7007, 0.8194], ["Ti", 0.9103, 0.2157, 0.8881], ["O", 0.3782, 0.6296, 0.8571], ["O", 0.8305, 0.1068, 0.8059], ["O", 0.8461, 0.1326, 0.6524], ["Ti", 0.3268, 0.8191, 0.6686], ["Ti", 0.8813, 0.9354, 0.713], ["O", 0.1195, 0.8466, 0.7492], ["Ti", 0.6068, 0.7046, 0.6814], ["O", 0.7476, 0.0967, 0.9625], ["Ti", 0.3436, 0.8676, 0.7915], ["N", 0.6624, 0.3064, 0.6565], ["Ti", 0.7589, 0.6671, 0.8187], ["Al", 0.1744, 0.0068, 0.6731], ["O", 0.3865, 0.8736, 0.863], ["Ti", 0.0327, 0.0394, 0.8419], ["Ti", 0.1407, 0.9676, 0.8959], ["O", 0.8467, 0.6343, 0.6532], ["O", 0.6399, 0.6875, 0.9072], ["Ti", 0.224, 0.2426, 0.789], ["O", 0.1856, 0.8253, 0.9603], ["O", 0.2935, 0.8182, 0.7052], ["O", 0.21, 0.1121, 0.7597], ["O", 0.847, 0.2772, 0.8581], ["O", 0.9966, 0.4851, 0.6487], ["O", 0.9555, 0.7615, 0.8004], ["O", 0.1758, 0.3559, 0.9594], ["Ti", 0.3158, 0.8223, 0.9396], ["O", 0.4979, 0.1617, 0.8578], ["O", 0.646, 0.967, 0.7585], ["Ti", 0.9396, 0.2653, 0.8245], ["O", 0.5052, 0.4072, 0.8798], ["O", 0.3128, 0.6596, 0.6523], ["O", 0.5077, 0.3468, 0.7351], ["O", 0.4042, 0.9606, 0.756], ["O", 0.0143, 0.8809, 0.6937], ["O", 0.9942, 0.1147, 0.703], ["Ti", 0.333, 0.4883, 0.6749], ["Ti", 0.6211, 0.1186, 0.7489], ["N", 0.183, 0.0275, 0.858], ["O", 0.0602, 0.053, 0.6512], ["O", 0.5923, 0.2238, 0.777], ["O", 0.9863, 0.5058, 0.9581], ["O", 0.7582, 0.1707, 0.9136], ["O", 0.0896, 0.4807, 0.7504], ["O", 0.6421, 0.5229, 0.7959], ["O", 0.3192, 0.6725, 0.9589], ["O", 0.1943, 0.8624, 0.6531], ["O", 0.7115, 0.9232, 0.6996], ["Al", 0.6522, 0.6584, 0.9455], ["O", 0.1159, 0.6622, 0.8525], ["Ti", 0.6247, 0.1578, 0.9426], ["Ti", 0.4981, 0.574, 0.879], ["Ti", 0.5115, 0.162, 0.6753], ["O", 0.1796, 0.6915, 0.7939], ["O", 0.3063, 0.981, 0.8104], ["O", 0.3082, 0.1744, 0.9618], ["Ti", 0.7985, 0.8169, 0.8822], ["Al", 0.3465, 0.1172, 0.8349], ["O", 0.7666, 0.4526, 0.9035], ["Al", 0.6844, 0.9944, 0.6678], ["N", 0.8936, 0.9274, 0.7544], ["O", 0.2957, 0.3653, 0.759], ["O", 0.2921, 0.3389, 0.6986], ["O", 0.1509, 0.126, 0.9091]]}, "definitions": "The barrier for holes is the channel's valence edge less the insulator's, and that for electrons is the insulator's conduction edge less the channel's. By our own rule, the glass's valence edge passes over one filled level for every 20 anions, which in oxides usually puts it 0.2 to 0.7 eV under the highest, and with nitrogen can put it further. Its conduction edge passes over up to as many empty levels that are spread over fewer than ten atoms.", "run_times": ["r²SCAN and HSE06 on the channel's crystal (4 atoms): 11 s on 16 vCPUs (Intel Xeon).", "melt, quench and vibrations of the glass with PET-MAD, 6 runs (112 atoms): 1,138 to 1,196 s each on 4 vCPUs (Intel Xeon).", "r²SCAN relaxation of the glass in the DFT code, 6 runs (112 atoms): 337 to 763 s each on 16 vCPUs (AMD EPYC, Intel Xeon).", "levels of the glass in the DFT code, once with HSE06 and twice with dielectric-dependent PBE0, 6 runs (112 atoms): 339 to 1,018 s each on 16 vCPUs (AMD EPYC).", "melt and quench of the insulator on the channel with PET-MAD, 10 runs (289 atoms): 732 to 1,384 s each on 16 vCPUs (AMD EPYC, Intel Xeon).", "r²SCAN relaxation of the stack in the DFT code, 10 runs (379 atoms): 357 to 1,357 s each on 16 vCPUs (AMD EPYC, Intel Xeon)."]}